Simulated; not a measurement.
{"formula": "KAl3(SO4)2(OH)6", "space_group": "R-3m", "property": "relaxed structure and ground state", "method": {"name": "vdW-DF2", "program": "VASP 6.6.1", "in_general": "The crystal is relaxed with density functional theory in VASP, a plane-wave PAW code, using vdW-DF2, a nonlocal van der Waals functional, with spin. DFT starts from a learned potential's guess (PET-MAD or PET-OMat) where that lies near the starting structure, and from the starting structure too where the guess goes far. A few collinear magnetic orders are tried wherever a moment survives, and the relaxation keeps the starting symmetry unless such an order lowers it. All this is at 0 K, for perfectly ordered crystals, without zero-point energy, spin–orbit coupling or a Hubbard U. VASP gives the energies, forces and stresses, and our own optimiser moves the atoms and the cell, with the stress corrected for the finite cutoff."}, "structure": {"cell": {"a": 7.112, "c": 17.674}, "sites": [["K", "3a", 0, 0, 0], ["Al", "9d", 0.5, 0, 0.5], ["H", "18h", 0.1381, 0.8619, 0.5537], ["S", "6c", 0, 0, 0.3034], ["O", "6c", 0, 0, 0.3871], ["O", "18h", 0.1155, 0.8845, 0.7261], ["O", "18h", 0.1261, 0.8739, 0.1401]], "relaxed_in": "vdW-DF2", "starting_structure": "a measured one from the Crystallography Open Database", "before_relaxation": {"space_group": "R-3m", "cell": {"a": 7.02, "c": 17.223}, "sites": [["K", "3a", 0, 0, 0], ["Al", "9d", 0.5, 0, 0.5], ["H", "18h", 0.1593, 0.8407, 0.5467], ["S", "6c", 0, 0, 0.3029], ["O", "6c", 0, 0, 0.3871], ["O", "18h", 0.1155, 0.8845, 0.7266], ["O", "18h", 0.1259, 0.8741, 0.1426]]}}, "values": {"volume_Å3_per_atom": 9.93, "density_g_per_cm3": 2.66, "formation_energy_eV_per_atom": -1.92, "band_gap_eV": 5.26, "least_direct_gap_eV": 5.68, "magnetic_order": "none"}, "measured": ["Measured at an unlisted temperature: a = 7.020 Å and c = 17.223 Å (Neues Jahrbuch für Mineralogie, Monatshefte, page 406, 1976; COD 9009284). The relaxed volume is 5.3% larger. In the measured cell, the relaxed fractional coordinates put every atom but H within 0.05 Å of its measured place, and every H within 0.29 Å. A measured place of H is often rough, above all where it was found with X-rays, which hardly see H and put it too near the atom that it is bonded to."], "notes_on_the_results": {"notes": ["Relaxed KAl₃(SO₄)₂(OH)₆: space group R-3m, 26 atoms in the primitive cell, 9.93 Å³ per atom, 2.66 g/cm³", "Neighbours: K has 12 O (6 at 2.88 and 6 at 2.92 Å) [distorted KO₁₂ icosahedron]. Al has 6 O (4 at 1.91 and 2 at 2.00 Å) [AlO₆ octahedron]. H has 1 O at 0.98 Å, and faces 1 O at 2.00 Å (O–H···O 178°). S has 4 O (1 at 1.48 and 3 at 1.52 Å). O1 has 1 S at 1.48 Å. O2 has 1 S at 1.52 Å, 1 Al at 2.00 Å (S–O–Al 129°) and 1 K at 2.88 Å. O3 has 1 H at 0.98 Å, 2 Al at 1.91 Å (Al–O–Al 137°) and 1 K at 2.92 Å. The shortest Al–Al distance is 3.56 Å and K–Al 3.59 Å.", "DFT ends in this structure both from the starting structure and from a learned potential's guess.", "Formation energy: −1.920 eV per atom, from bcc K (space group Im-3m), fcc Al (space group Fm-3m), H₂ molecules, orthorhombic S₈ (space group Fddd) and O₂ molecules.", "Magnetism: no moments survive from a start with parallel spins.", "Band gap (vdW-DF2): 5.26 eV, indirect, from the zone-boundary point k = (0.5, 0, 0.5) to Γ. The least direct gap is 5.68 eV, at Γ. Here k is in the reciprocal axes of the conventional cell."]}, "run_times": {"this_calculation": ["VASP, vdW-DF2 single point, 3 runs (26 atoms): from 29 s (16 k-points, spin-polarised, light settings) to 1.8 min (108 k-points) on 32 vCPUs, summing to 3.2 min.", "The learned potential PET-OMat, finite-difference Hessian to precondition DFT's relaxation, 2 runs (26 atoms): 16 to 19 s each on 4 vCPUs (Intel Xeon).", "VASP, vdW-DF2 relaxation, 2 runs (26 atoms, 16 k-points): 1.7 min (4 steps) and 5.5 min (15 steps) on 32 vCPUs (AMD EPYC).", "VASP, vdW-DF2 single point with band energies (26 atoms, 50 k-points, bands at 41 k-points): 2.3 min on 32 vCPUs (Intel Xeon).", "Together these used 6.8 vCPU-hours."]}}